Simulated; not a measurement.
{"formula": "La8Co2In3", "space_group": "Pmn2_1", "property": "magnetic ground state among collinear orders", "method": {"name": "r²SCAN", "program": "dft", "known_error": "On metals of V to Ni other than oxides and halides in our tests, it told rightly whether a magnet has a net moment or is an antiferromagnet in 82 of 96, made strong magnets' net moments 14% too large on average, and gave moments to 13 of 22 that have no magnetic order. Its competing phases and elements may have used any of our builds. Put on one zero, their energies agreed within 0.13 meV per atom in nine of ten, but about one magnetic run in fifty ended in another state."}, "notes": ["The moments are spins alone, and a site's is that within a sphere whose radius is about 0.4 of its atom's shortest bond.", "A label such as La1 counts that element's sites, in the structure's order.", "r²SCAN puts the magnetic metals Cr, Fe and Co too low in energy beside many of their compounds, so one that has been made can seem unstable, most of all where that element is among its competing phases.", "Plain r²SCAN's moments in the antiferromagnetic metals that we tested were about right where the measured ones are large, but 1 to 2 μB too high where those are about 2 μB or less. Plain r²SCAN also gives moments, small or large, to many metals that have no magnetic order."], "caution": "Some of these results are doubtful; see the notes after them.", "values": {"magnetic_order": "antiferromagnetic", "kind_of_order_is_decided_in_this_method": true, "net_moment_μB_per_formula_unit": 0.0, "site_moments_μB": {"La1": [0.12, -0.12], "La3": [0.07, -0.07], "La4": [0.05, -0.05], "La5": [0.05, -0.05], "Co1": [1.07, -1.07], "Co2": [0.66, -0.66]}, "list_of_orders": [{"order": "the ground state's order (spins opposed in none of the Co1–Co2 pairs at 5.43 Å, all at 7.01 Å and none of the Co2–Co2 pairs at 7.72 Å)", "energy_meV_per_magnetic_atom": -4.4}, {"order": "spins opposed in all of the Co1–Co2 pairs at 5.43 Å, half at 7.01 Å and half of the Co2–Co2 pairs at 7.72 Å", "energy_meV_per_magnetic_atom": -1.5}, {"order": "spins opposed in none of the Co1–Co2 pairs at 5.43 Å, all at 7.01 Å and all of the Co2–Co2 pairs at 7.72 Å", "energy_meV_per_magnetic_atom": -1.3}, {"order": "parallel spins", "energy_meV_per_magnetic_atom": 0}]}, "structure": {"cell": {"a": 10.493, "b": 10.027, "c": 7.278}, "sites": [["La", "2a", 0, 0.0253, 0], ["La", "2a", 0, 0.0331, 0.4548], ["La", "2a", 0, 0.3485, 0.725], ["La", "2a", 0, 0.6584, 0.0714], ["La", "4b", 0.1977, 0.5435, 0.4461], ["La", "4b", 0.2155, 0.8151, 0.7062], ["Co", "2a", 0, 0.6499, 0.6463], ["Co", "2a", 0, 0.7838, 0.3697], ["In", "2a", 0, 0.3342, 0.2003], ["In", "4b", 0.239, 0.8456, 0.2211]], "relaxed_in": "r²SCAN", "starting_structure": "a calculated one from the Open Quantum Materials Database"}, "ground_state": {"method": "r²SCAN", "program": "dft", "energy_above_hull_meV_per_atom": 22}, "notes_on_the_results": {"notes": ["By their coarse meshes of k-points, the list's energies can be several meV off.", "Spins are parallel out to 5.43 Å, and opposed in all of the Co1–Co2 pairs at 7.01 Å and in all of the Co1–Co1 pairs at 7.06 Å.", "This is the lowest state found from 15 collinear starts. The list's distances and energies, per Co, are from rougher runs with fewer k-points, on the structure relaxed from parallel spins. With the full k-points, and relaxed only where that promised a gain, this state lies 4.2 meV per Co below parallel spins. Relaxing this order promised next to no gain, so its structure is the one to which the parallel start relaxed. The list leaves out further states, from +0.7 up."]}}